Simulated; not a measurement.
{"formula": "Li16Ta2ON8", "space_group": "R-3", "property": "lattice thermal conductivity", "of": {"temperature_K": 300}, "method": {"name": "the phonons' Boltzmann equation with three-phonon, four-phonon and isotope scattering, and wave-like tunnelling between branches, on forces from r²SCAN", "program": "The DFT code, phono3py 4.13 and FourPhonon 1.3, with our own scripts for the force constants", "known_error": "In our test of r²SCAN near 300 K on 44 crystals that are bonded in three dimensions, it lay typically 13% above single crystals' measured values and 50% above polycrystals', and one in ten was off by a factor of 2."}, "notes": ["The crystal is taken as perfectly ordered, and any mixing of its elements on one kind of site, as in a solid solution, would usually lower the conductivity, and greatly if their masses differ widely.", "The conductivity is a mean over directions, for the perfect lattice as it is at 0 K, whether or not that survives to this temperature.", "The force constants were fitted to the forces in 52 randomly displaced supercells, with Born charges found by perturbation theory with r²SCAN.", "The strongest bonds set the cubic forces' share, which says little of a loosely held atom.", "The carriers' medians are weighted by the heat that each mode carries, and that of the free path needn't be the product of the other two. These medians follow whichever modes still carry the heat, so more scattering can raise them.", "Branches are counted from the lowest at each wavevector.", "The phonons' mesh has 225 wavevectors, and a listed mode's share of the heat is that of all its equivalent wavevectors together. The modes nearest Γ also stand for the longer waves that the mesh misses, so their shares, and those of the lowest frequencies, depend on the mesh.", "Tunnelling between branches is in the conductivity, and is left out of the shares of the heat and of the medians.", "An element's sites are numbered in the order in which the structure lists them.", "Wavevectors q are in the reciprocal axes of the conventional cell.", "The values leave out spin–orbit coupling.", "The remaining notes are on the crystal's structure and ground state.", "The gap in r²SCAN is typically 20 to 30% too narrow, by our tests."], "values": {"conductivity_W_per_m_K": 4.7, "isotopically_pure_conductivity_W_per_m_K": 4.7, "conductivity_in_100_nm_grains_W_per_m_K": 3.6, "conductivity_by_axis_within_one_100_nm_grain_W_per_m_K": {"a": 3.6, "b": 3.6, "c": 3.4}, "frequency_below_which_heat_is_carried_in_100_nm_grains_cm-1": {"50%": 82, "90%": 241}, "percent_of_heat_by_the_lowest_three_branches_in_100_nm_grains": 78, "lattice_thermal_diffusivity_mm2_per_s": 1.5, "isochoric_heat_capacity_MJ_per_m3_K": 3.07, "heat_carriers": {"median_free_path_nm": 29, "median_speed_km_per_s": 4.2, "median_lifetime_ps": 6.8, "percent_of_heat_capacity_that_carries_half_the_heat": 0.54}, "frequency_below_which_heat_is_carried_cm-1": {"50%": 65, "90%": 132}, "percent_of_heat_by_frequency_cm-1": {"0 to 50": 18, "50 to 100": 59, "100 to 150": 15, "150 to 200": 0, "200 to 250": 2, "250 to 300": 2, "over 300": 5}, "percent_of_heat_by_branch": {"1": 26, "2": 37, "3": 21, "4": 3, "5": 4, "6": 1, "7 to 81": 9}, "modes_that_carry_the_most_heat": [{"branch": 2, "at": "q = (1/5, 0, 0)", "equivalent_wavevectors": 6, "frequency_cm-1": 63, "speed_km_per_s": 4.5, "lifetime_ps": 15, "percent_of_heat": 7.2}, {"branch": 2, "at": "q = (1/5, 0, 1/3)", "equivalent_wavevectors": 6, "frequency_cm-1": 61, "speed_km_per_s": 4.7, "lifetime_ps": 11, "percent_of_heat": 5.3}, {"branch": 2, "at": "q = (0, 1/5, 1/3)", "equivalent_wavevectors": 6, "frequency_cm-1": 61, "speed_km_per_s": 4.7, "lifetime_ps": 10, "percent_of_heat": 4.9}, {"branch": 1, "at": "q = (0, 0, 1/3)", "equivalent_wavevectors": 2, "frequency_cm-1": 20, "speed_km_per_s": 4.6, "lifetime_ps": 97, "percent_of_heat": 4.4}, {"branch": 2, "at": "q = (0, 0, 1/3)", "equivalent_wavevectors": 2, "frequency_cm-1": 20, "speed_km_per_s": 4.6, "lifetime_ps": 97, "percent_of_heat": 4.4}, {"branch": 3, "at": "q = (1/5, 0, 0)", "equivalent_wavevectors": 6, "frequency_cm-1": 83, "speed_km_per_s": 5.6, "lifetime_ps": 5.2, "percent_of_heat": 4.0}, {"branch": 3, "at": "q = (0, 1/5, 1/3)", "equivalent_wavevectors": 6, "frequency_cm-1": 90, "speed_km_per_s": 5.7, "lifetime_ps": 5.4, "percent_of_heat": 3.8}, {"branch": 3, "at": "q = (1/5, 0, 1/3)", "equivalent_wavevectors": 6, "frequency_cm-1": 89, "speed_km_per_s": 5.5, "lifetime_ps": 5.0, "percent_of_heat": 3.3}], "heat_capacity_weighted_anharmonic_linewidth_percent_of_frequency": 3.4, "cubic_forces_at_classical_thermal_displacements_percent_of_harmonic": 16, "four_phonon_percent_of_heat_carrying_phonons_scattering": 5, "tunnelling_percent_of_conductivity": 20}, "structure": {"cell": {"a": 5.939, "c": 25.298}, "sites": [["Li", "6c", 0, 0, 0.0775], ["Li", "6c", 0, 0, 0.4174], ["Li", "18f", 0.0076, 0.3676, 0.3097], ["Li", "18f", 0.0239, 0.3898, 0.8085], ["Ta", "6c", 0, 0, 0.2494], ["O", "3a", 0, 0, 0], ["N", "6c", 0, 0, 0.3265], ["N", "18f", 0.0011, 0.3119, 0.2246]], "relaxed_in": "r²SCAN", "starting_structure": "a calculated one from the Materials Project"}, "ground_state": {"method": "r²SCAN", "program": "dft", "energy_above_hull_meV_per_atom": 0, "magnetic_order": "none"}, "notes_on_the_results": {"notes": ["The conductivity is the same in every direction, to within 0.1%.", "The conductivity would be 4% higher without four-phonon scattering, and unchanged in the relaxation-time approximation.", "Our own correction for the longest sound waves, which phono3py's mesh samples poorly, gives 7% of the conductivity.", "The grains' walls are taken to scatter every phonon. The conductivity in grains includes 0.88 W/(m K) of tunnelling, which was calculated again with the walls' scattering added to the modes' widths. The values by axis within one grain include tunnelling.", "Tunnelling isn't calculated again for the mean values without four-phonon scattering and with one isotope of each element, but is held at 0.92 W/(m K).", "By the fitted force constants, the lowest optical mode at Γ is 118 cm⁻¹, moving the atoms mostly perpendicular to c, with 82% of its kinetic energy on Ta and 14% on N (13% on N2); and the lowest mode of the waves that double the cell, at q = (0, 0, 3/2), is 84 cm⁻¹, moving the atoms mostly perpendicular to c, with 67% of its kinetic energy on Ta, 17% on N (12% on N2) and 12% on Li. A mode can be low because its atoms are heavy, so these shares needn't show which atom is held most loosely.", "A separate calculation of its harmonic spectrum, by frozen waves, found no imaginary mode at its own wavevectors."]}, "run_times": {"this_property": ["Drawing of randomly displaced supercells: 2 s on 4 vCPUs (AMD EPYC).", "r²SCAN single point, 50 runs: from 7 s (81 atoms, 2×2×2 k-mesh) to 18 s (135 atoms, 2×2×2 k-mesh) on 16 vCPUs (AMD EPYC), summing to 8.7 min.", "r²SCAN single point, 6 runs: from 11 s to 14 s (both of those: 81 atoms, 4 k-points) on 4 vCPUs (AMD EPYC), summing to 75 s.", "r²SCAN DFPT permittivity and Born charges with their ground state (27 atoms, 49 k-points, further k-points of its own for the field's response): 12 s on 16 vCPUs (AMD EPYC).", "phono3py and FourPhonon, phonon Boltzmann transport with three-phonon scattering and randomly sampled four-phonon processes, after a fit of force constants to given forces (27 atoms, 225 three-phonon q-points): 14 min on 16 vCPUs (AMD EPYC).", "Together these used 6.2 vCPU-hours."]}}